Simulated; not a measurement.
{"reaction": "[Ag(OH)]2 → 2 Ag(OH)", "what": "Splitting the dimer of hydroxosilver, in the gas", "ligands": {"OH": "hydroxo"}, "about": "Each species is calculated as one uncharged molecule in vacuum, in its lowest form found, whatever its form in a real solid, liquid or vapour. Molecules are chosen to fill series, and some have never been made.", "series": ["Splitting the dimer of M(OH), in the gas", "Splitting the dimer of AgZ, in the gas"], "method": {"program": "The DFT code, in Gaussian basis sets, with all electrons and scalar relativity (X2C).", "structures": "Shapes, conformers and spins were searched with the learned potential OrbMol-v2. The lowest few of each spin were then relaxed in PBE0-D3(BJ), which also gave the harmonic vibrations. That used x2c-TZVPPall on C and H, and the energies' basis on other atoms.", "energies": "Single points on those structures, each with a search for lower electronic states, in x2c-TZVPPall (quadruple zeta from K on) with added diffuse functions, and with no counterpoise correction. Open shells are unrestricted, and so is a singlet where that lowers it. Each species has the spin that is lowest in ωB97M-V, which is the main method. ωB97M(2) is a double hybrid. Its second-order term can fail badly for a partly filled d shell, above all in the first row.", "CCSD(T)": "On restricted Hartree–Fock orbitals, in x2c-TZVPPall, plus MP2's change on going to x2c-QZVPPall with added diffuse functions. Hf to Hg instead have cc-pwCVTZ-PP and cc-pwCVQZ-PP, with core potentials. The valence is correlated, with any shells just under it, and the rest is frozen. It isn't extrapolated to a complete basis.", "thermal_terms": "An ideal gas at 1 bar, of rigid rotors with PBE0-D3(BJ)'s unscaled harmonic vibrations. The entropy of modes under about 100 cm⁻¹ is damped by Grimme's formula. Only one conformer counts, so entropies and free energies of floppy molecules are rough. All the methods share these terms, and the spin–orbit shift.", "charges_and_bond_orders": "Intrinsic charges and spin populations come from the DFT code's own form of intrinsic atomic orbitals, and bond orders are Wiberg–Mayer indices in similar orbitals.", "spin_orbit_coupling": "Its shift is that of self-consistent two-component PBE0, in a triple-zeta basis with spin–orbit core potentials on heavy atoms. A light degenerate radical has its first-order lowering instead, and a free F, Cl or Br atom has its hydride's shift plus that lowering (an atom's from the DFT code's built-in PBE atom)."}, "check_against_measurements": "This reaction counts as unchecked, as the check had too few cases like it. On 20 measured enthalpies of splitting dimers (halides of Li, Na, K, Al, Ga, In, Sn and Fe, and Al2Me6), ωB97M-V is off by a mean of 5 kJ/mol (3.1%), and passes the marks that were set beforehand.", "check_of_the_search": "Of 139 random reactions that were searched again, with 2.5 times the effort and other random starts, 0 of 263 species and 2 of 32 saddles came out over 4 kJ/mol lower. The largest fall in a barrier was 41 kJ/mol (13%). The reaction enthalpies moved by a mean of 0.1 kJ/mol (0.04%). That leaves out 1 whose repeat hadn't ended.", "products_less_reactants": {"enthalpy_at_298_K_kJ_per_mol": {"ωB97M-V": 179.0, "PBE0-D3(BJ)": 163.5, "r²SCAN-D4": 170.7, "ωB97M(2)": 179.3, "CCSD(T)": 174.4}, "agreement": "The 5 values agree on its sign. They span 16 kJ/mol, or 9% of ωB97M-V's.", "its_parts_kJ_per_mol": {"ωB97M-V electronic energy": 184.0, "spin–orbit shift": 0.4, "PBE0-D3(BJ) zero-point energy": -6.5, "heating to 298 K": 1.2}, "PBE0-D3(BJ)_entropy_at_298_K_J_per_mol_K": 157, "ωB97M-V_Gibbs_energy_at_1_bar_kJ_per_mol": {"298 K": 132, "500 K": 100, "700 K": 69}, "D3(BJ)_dispersion's_part_of_PBE0's_value_kJ_per_mol": 8.1}, "ceilings_on_the_rate": {"method": "A rough ceiling, as no path was searched: the equilibrium constant, times the rate at which the two products would rejoin if every collision of hard spheres 5 Å across did so, and at most kT/h. A barrier to rejoining, a change of spin or the need to line up makes the real rate lower, perhaps by powers of ten. It's the forward rate alone, in the high-pressure limit, so a small molecule at a reactor's pressure can be far slower, and a surface far faster. The rates aren't checked against measurements, and an error of 10 kJ/mol changes one 8-fold at 300 °C. The methods share their entropies, whose error can be tenfold too, and isn't in the spread.", "200 °C": {"log10_of_the_rate_per_s": {"ωB97M-V": -2.1, "PBE0-D3(BJ)": -0.4, "r²SCAN-D4": -1.2, "ωB97M(2)": -2.1, "CCSD(T)": -1.6}, "spread_across_methods_in_powers_of_ten": 1.7, "in_ωB97M-V": {"set_by": "the products' parting", "ΔH_kJ_per_mol": 176, "log10_of_the_prefactor_of_exp(−ΔH/RT)_per_s": 17.4}}, "300 °C": {"log10_of_the_rate_per_s": {"ωB97M-V": 1.3, "PBE0-D3(BJ)": 2.7, "r²SCAN-D4": 2.0, "ωB97M(2)": 1.3, "CCSD(T)": 1.7}, "spread_across_methods_in_powers_of_ten": 1.4, "in_ωB97M-V": {"set_by": "the products' parting", "ΔH_kJ_per_mol": 175, "log10_of_the_prefactor_of_exp(−ΔH/RT)_per_s": 17.2}}, "400 °C": {"log10_of_the_rate_per_s": {"ωB97M-V": 3.6, "PBE0-D3(BJ)": 4.8, "r²SCAN-D4": 4.3, "ωB97M(2)": 3.6, "CCSD(T)": 4.0}, "spread_across_methods_in_powers_of_ten": 1.2, "in_ωB97M-V": {"set_by": "the products' parting", "ΔH_kJ_per_mol": 173, "log10_of_the_prefactor_of_exp(−ΔH/RT)_per_s": 17.1}}}, "species": [{"species": "[Ag(OH)]2", "name": "hydroxosilver dimer", "formula": "H2Ag2O2", "spin": "singlet", "spins_tried": ["singlet", "quintet"], "starts_relaxed": {"by the learned potential": 54, "by DFT, until clearly higher": 5}, "in_PBE0-D3(BJ)": {"bonds_to_the_centre": [{"ligand": "OH", "count": 2, "binds": "bridging", "distances_Å": {"Ag–O": [2.217, 2.218]}, "sum_of_those_bonds'_orders": 0.65, "ligand's_intrinsic_charge_e": -0.68}], "angles_degrees": {"O–Ag–O": [100]}, "distance_between_the_centres_Å": 2.846, "bond_order_between_the_centres": 0.0, "centre's_charge_e": {"intrinsic": 0.68, "Bader": 0.62}, "dipole_moment_D": 0.0, "highest_filled_level_eV": -6.38, "orbital_gap_eV": 4.17, "zero_point_energy_kJ_per_mol": 68.4, "entropy_at_298_K_J_per_mol_K": 351, "strongest_harmonic_infrared_bands_[cm⁻¹,km/mol]": [[281, 81], [352, 117], [470, 88], [619, 74], [3909, 38]], "atoms_Å": "Ag 0.000 0.000 0.000; O -0.487 1.442 -1.612; H -1.416 1.515 -1.833; Ag 0.240 2.836 -0.047; O 0.729 1.394 1.565; H 1.657 1.320 1.787"}}, {"species": "Ag(OH)", "name": "hydroxosilver", "formula": "HAgO", "spin": "singlet", "spins_tried": ["singlet", "triplet"], "starts_relaxed": {"by the learned potential": 14, "by DFT, until clearly higher": 6}, "in_PBE0-D3(BJ)": {"bonds_to_the_centre": [{"ligand": "OH", "count": 1, "distances_Å": {"Ag–O": 2.013}, "bond_order": 0.71, "relaxed_force_constant_N_per_m": 216, "ligand's_intrinsic_charge_e": -0.61}], "centre's_charge_e": {"intrinsic": 0.61, "Bader": 0.56}, "dipole_moment_D": 4.46, "highest_filled_level_eV": -6.87, "orbital_gap_eV": 4.12, "zero_point_energy_kJ_per_mol": 30.9, "entropy_at_298_K_J_per_mol_K": 254, "strongest_harmonic_infrared_bands_[cm⁻¹,km/mol]": [[507, 38], [779, 59], [3886, 35]], "atoms_Å": "Ag 0.000 0.000 0.000; O -0.046 -1.479 1.364; H -0.371 -1.119 2.192"}}], "notes_on_the_results": {"remarks": ["The dimer is bridged by 2 OH."]}, "run_times": ["search over shapes, conformers and spins, with the learned potential OrbMol-v2, 2 runs (3 to 6 atoms): 16 to 63 s each on 4 vCPUs (AMD EPYC).", "PBE0-D3(BJ) relaxations and vibrations, in the DFT code (6 atoms): 336 s on 8 vCPUs (AMD EPYC).", "single points in four functionals, with PBE0's charges and bond orders, in the DFT code, 2 runs (3 to 6 atoms): 63 to 171 s each on 4 vCPUs (AMD EPYC).", "PBE0-D3(BJ) relaxations and vibrations, in the DFT code (3 atoms): 192 s on 4 vCPUs (AMD EPYC).", "PBE0 single points without and with spin–orbit coupling, in the DFT code, 2 runs (3 to 6 atoms): 7 to 14 s each on 4 vCPUs (AMD EPYC).", "CCSD(T) in a triple-zeta basis, and MP2 in a quadruple-zeta one, in the DFT code (6 atoms): 61 s on 8 vCPUs (AMD EPYC).", "CCSD(T) in a triple-zeta basis, and MP2 in a quadruple-zeta one, in the DFT code (3 atoms): 9 s on 4 vCPUs (AMD EPYC)."]}